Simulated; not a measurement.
{"formula": "Ta4GaAlC2", "space_group": "P-6m2", "property": "relaxed structure and formation energy", "method": {"name": "r²SCAN", "program": "dft", "known_error": "On alloys and other crystals with few anions or none in our tests, it missed measured formation enthalpies by 0.05 eV per atom and volumes by 1.5% on average. Its competing phases and elements may have used any of our builds. Put on one zero, their energies agreed within 0.13 meV per atom in nine of ten, but about one magnetic run in fifty ended in another state."}, "notes": ["A learned potential took the relaxation's first steps, and DFT finished it. No distortion of lower symmetry was looked for, except any that an order of spins or orbitals brings, so the crystal may be unstable against one.", "The values with spin–orbit coupling rest on a further run, with no atom moved. All the others leave it out.", "The hull is built from a list of measured and predicted phases of these elements, in the same method. Most of those were relaxed by a learned potential and then loosely by DFT, which in a few left the potential's cell as it was.", "In our tests the cohesive energies of 22 transition metals missed by 0.4 eV per atom on average, and a compound carries its elements' errors in proportion.", "The states at the Fermi level are averaged over about 0.1 eV.", "A label such as Ta1 counts that element's sites, in the structure's order.", "Our list of phases has no other structure of this formula, so none was compared."], "structure": {"cell": {"a": 3.087, "c": 13.768}, "sites": [["Ta", "2g", 0, 0, 0.3385], ["Ta", "2h", "1/3", "2/3", 0.157], ["Ga", "1a", 0, 0, 0], ["Al", "1d", "1/3", "2/3", 0.5], ["C", "2i", "2/3", "1/3", 0.2477]], "relaxed_in": "r²SCAN", "before_relaxation": {"source": "a calculated one, made by putting other elements into a structure from the Materials Project or the Crystallography Open Database and relaxing it with the learned potential PET-OMat", "space_group": "P-6m2", "cell": {"a": 3.12, "c": 13.763}, "sites": [["Ta", "2g", 0, 0, 0.3376], ["Ta", "2h", "1/3", "2/3", 0.1589], ["Ga", "1a", 0, 0, 0], ["Al", "1d", "1/3", "2/3", 0.5], ["C", "2i", "2/3", "1/3", 0.2481]]}}, "values": {"formation_energy_eV_per_atom": -0.584, "energy_above_hull_meV_per_atom": 4, "cohesive_energy_eV_per_atom": 7.27, "band_gap_eV": 0.0, "states_at_fermi_level_per_eV_per_atom": 0.34, "unenhanced_sommerfeld_coefficient_mJ_per_K2_per_mol_of_atoms": 0.79, "density_g_per_cm3": 12.34, "volume_Å3_per_atom": 14.21, "magnetic_order": "none", "formation_energy_with_spin_orbit_eV_per_atom": -0.586, "band_gap_with_spin_orbit_eV": 0.0, "states_at_fermi_level_with_spin_orbit_per_eV_per_atom": 0.39, "dimensions_of_bonding": 3, "is_polar": false, "nearest_neighbours_Å": {"Ta–C": 2.18, "Ta–Ga": 2.8, "Ta–Al": 2.85}, "neighbours": {"Ta1": "3 C at 2.18 Å, 3 Al at 2.85 Å and 9 Ta (3 at 3.07 and 6 at 3.09 Å)", "Ta2": "3 C at 2.18 Å, 3 Ga at 2.80 Å and 9 Ta (3 at 3.07 and 6 at 3.09 Å)", "Ga": "6 Ta at 2.80 Å and 6 Ga at 3.09 Å [anticuboctahedron]", "Al": "6 Ta at 2.85 Å and 6 Al at 3.09 Å [anticuboctahedron]", "C": "6 Ta at 2.18 Å [CTa₆ octahedron]"}, "lowest_mixture_of_other_formulas": [{"formula": "Ta2C", "space_group": "P-3m1", "share_of_atoms": 0.375, "formation_energy_eV_per_atom": -0.698, "structure_is_from": "the Materials Project"}, {"formula": "Ta3GaC2", "space_group": "P6_3/mmc", "share_of_atoms": 0.375, "formation_energy_eV_per_atom": -0.64, "structure_is_by_analogy": true}, {"formula": "TaGaAl2", "space_group": "I4/mmm", "share_of_atoms": 0.25, "formation_energy_eV_per_atom": -0.349, "structure_is_from": "OQMD"}], "energy_above_that_mixture_meV_per_atom": 4}, "notes_on_the_results": {"notes": ["Through its 3 C, each Ta shares edges with 3 Ta, and corners with 9 Ta (Ta–C–Ta 90 to 180°). That count leaves out Ga and Al.", "The formation energy is relative to bcc Ta, α-Ga, fcc Al and graphite.", "The relaxed crystal is itself among the listed phases, one from OQMD.", "No lower state came from starting with parallel spins."]}, "run_times": {"relaxation_and_ground_state": ["The learned potential PET-MAD, first guess at the structure, which DFT may not use (8 atoms): 9 s on 4 vCPUs (AMD EPYC).", "r²SCAN single point, 3 runs (8 atoms): from 7 s (432 k-points, light settings) to 10 s (128 k-points, spin-polarised) on 4 vCPUs, summing to 25 s.", "r²SCAN single point, 2 runs (8 atoms): 3 s (432 k-points, spin-polarised, light settings) and 3 s (1,024 k-points) on one H100 GPU.", "r²SCAN relaxation (8 atoms, 432 k-points, 6 steps): 9 s on 4 vCPUs (AMD EPYC 9R45).", "r²SCAN relaxation (8 atoms, 1,024 k-points, 4 steps): 9 s on 16 vCPUs (Intel Xeon).", "r²SCAN single point with band energies (8 atoms, 507 k-points, bands at 164 k-points): 41 s on 4 vCPUs (Intel Xeon Platinum 8124M).", "r²SCAN single point with density of states (8 atoms, 300 k-points, 2,400-point k-mesh for the density of states): 13 s on 4 vCPUs (Intel Xeon 6975P-C).", "r²SCAN+SOC single point with density of states (8 atoms, 300 k-points, 2,400-point k-mesh for the density of states): 3 s on one H100 GPU.", "Together these used 8.9 vCPU-minutes and 9 s of an H100."]}}